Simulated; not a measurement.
{"material": "amorphous B₂O₃ on monolayer MoSe₂", "family": "amorphous insulators on monolayer channels", "design": {"channel": "MoSe2", "host": "B", "guest": null, "share": 0.2, "nitrogen": 0}, "what": "band alignment of amorphous B₂O₃ and monolayer MoSe₂, as the mean of 16 stacks", "method": "A stack is periodic, with one perfect trigonal prismatic sheet of 12 formula units between the two faces of a film of the insulator. The film was melted and quenched alone by the learned potential PET-MAD, with every mass set to 25 u, and four hydrogens on each face, which extra anions balance (two H₂O in an oxide). Restraints kept it within 21 Å, the anions apart, and each hydrogen on an anion near its face. That potential, with D3's dispersion, laid the sheet on the film and set the stack's height. Then r²SCAN+rVV10 relaxed its atoms for up to about eight steps at Γ, and r²SCAN at one other k-point lined up the sheet and the film's middle by the potentials at their atoms. The insulator's edges are medians over 6 cells of the glass alone, which PET-MAD quenched and r²SCAN relaxed. They are from PBE0 with 1/ε∞ of exact exchange, in one snapshot of PET-MAD's zero-point and 300 K vibrations. The sheet is cut from the 2H crystal, as r²SCAN+rVV10 relaxes that. Its edges are the free sheet's in HSE06, each moved as spin–orbit coupling moves r²SCAN's. The code is our DFT code, but for the crystal, the spin–orbit shifts and the glass's ε∞, which are VASP's. The optical permittivity is from r²SCAN in VASP.", "check_against_measurements": {"summary": "This method failed its check, against 20 barriers for holes by photoemission on MoS₂ and WS₂ of one or more layers. A change of insulator was 1.31 eV off (root mean square), where 0.5 was allowed and predicting no change gives 1.28. The values were 1.0 eV off, and the worst, one each of TiO₂ and ZnO, 2.5 eV. Three changes of channel on silica were 0.95 eV off, against 0.57. Six conduction edges by internal photoemission were from 0.4 eV too low to 1.4 eV too high. These figures are from before hydrogen was tethered to the anions in the melt. The channel's gap, which the barrier for electrons subtracts, is unchecked, as are the density, the permittivity and the bonds.", "properties": {}}, "caveats": ["The barriers rest on the dipoles of the film's faces, which the potential and the assumed amount of hydrogen set, and the standard errors leave that out. The potential feels no long-range field, and nothing keeps a film unpolarised. So a stack's barriers are for the film's middle, between faces whose own can differ by 2 eV. An insulator that is grown on a sheet may meet it quite differently, and its screening of the sheet's gap isn't included.", "A stack has a gap if r²SCAN gives it over 0.3 eV at its one k-point. The others are averaged in, and the mean is unsound if they are the majority.", "By our own rule, a cell is partly crystallised if its cations' strongest Bragg peak is over half a perfect crystal's. Glassy ones have 0.15 to 0.4 of it, and some lie between.", "The hybrid's gaps of these glasses can miss those of real films by about 2 eV either way. Silica's is 9.9 eV against a measured 8.9 (Afanas'ev and Stesmans, 2000).", "The quick quench leaves defects in some films, such as molecules of water, or silicon with under four anions."], "percent_of_stacks_with_a_gap": 100.0, "channel_gap_ev": 1.799, "values": {"electron_barrier_ev": 3.11, "hole_barrier_ev": 5.475, "insulator_gap_ev": 10.383, "density_g_cm3": 1.553, "optical_permittivity": 1.93}, "standard_errors_of_sampling": {"electron_barrier_ev": 0.172, "hole_barrier_ev": 0.213, "insulator_gap_ev": 0.211, "density_g_cm3": 0.052, "optical_permittivity": 0.038}, "standard_deviation_between_stacks_ev": 0.611, "with_the_glass_edges_from": {"r2scan": {"electron_barrier_ev": 2.015, "hole_barrier_ev": 2.787}, "hse06": {"electron_barrier_ev": 2.135, "hole_barrier_ev": 3.692}, "dielectric_dependent_pbe0_at_rest": {"electron_barrier_ev": 3.229, "hole_barrier_ev": 5.888}}, "partly_crystallised_but_counted_with_the_rest": {"stacks": "0 of 16", "cells_of_the_glass": "0 of 6"}, "estimate_for_four_sheets": {"how": "No such stack was calculated. Four free sheets' edges are placed by the potentials at their outermost sheet's atoms, in the monolayer's line-up. They are from a 6×6 k-mesh, which can widen the gap by about 0.1 eV.", "electron_barrier_ev": 3.149, "hole_barrier_ev": 5.696, "channel_gap_ev": 1.539}, "definitions": "The barrier for holes is the channel's valence edge less the insulator's, and that for electrons is the insulator's conduction edge less the channel's. By our own rule, the glass's valence edge passes over one filled level for every 20 anions, which in oxides usually puts it 0.2 to 0.7 eV under the highest, and with nitrogen can put it further. Its conduction edge passes over up to as many empty levels that are spread over fewer than ten atoms.", "run_times": ["r²SCAN and HSE06 on the channel in our DFT code, 2 runs (3 to 12 atoms): 10 to 58 s each on 16 vCPUs (AMD EPYC).", "melt, quench and vibrations of the glass with PET-MAD, 6 runs (130 atoms): 1,594 to 1,760 s each on 4 vCPUs (Intel Xeon).", "r²SCAN relaxation of the glass in our DFT code, 6 runs (130 atoms): 505 to 1,236 s each on 16 vCPUs (AMD EPYC, Intel Xeon).", "levels of the glass in our DFT code, once with HSE06 and twice with dielectric-dependent PBE0, 6 runs (130 atoms): 222 to 370 s each on 16 vCPUs (AMD EPYC, Intel Xeon).", "melt and quench of the film with PET-MAD, 16 runs (167 atoms): 1,559 to 3,298 s each on 4 vCPUs (AMD EPYC, Intel Xeon).", "relaxation of the sheet on the film with PET-MAD and D3, 16 runs (203 atoms): 794 to 1,612 s each on 4 vCPUs (AMD EPYC).", "r²SCAN+rVV10 relaxation of the stack in our DFT code, 16 runs (203 atoms): 76 to 154 s each on 16 vCPUs (AMD EPYC, Intel Xeon)."]}